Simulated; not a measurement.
{"formula": "Ca2Mg5Si8O22F2", "space_group": "C2/m", "property": "band gap under pressure", "method": {"name": "r²SCAN, from cells of slightly less and more volume with the shape and atoms relaxed, at 0 K", "program": "dft", "known_error": "In our tests of r²SCAN on nine mostly stiff crystals without moments, the gap's dE/d ln V was on average 1.0 eV from the measured one and its dE/dP 7 meV per GPa, though a soft crystal's error per GPa can be many times that."}, "notes": ["The remaining notes are on the crystal's structure and ground state.", "The gap in r²SCAN is typically 20 to 30% too narrow, by our tests."], "values": {"gap_slope_with_pressure_meV_per_GPa": 60.1, "gap_slope_with_log_volume_eV": -4.99, "least_direct_gap_slope_with_log_volume_eV": -4.99, "hydrostatic_bulk_modulus_GPa": 82.9}, "structure": {"cell": {"a": 9.82, "b": 17.998, "c": 5.268, "beta": 104.65}, "sites": [["Ca", "4g", 0, 0.2779, 0], ["Mg", "2c", 0, 0, 0.5], ["Mg", "4g", 0, 0.0883, 0], ["Mg", "4h", 0, 0.1762, 0.5], ["Si", "8j", 0.2111, 0.3289, 0.6957], ["Si", "8j", 0.218, 0.4163, 0.2029], ["O", "4i", 0.3405, 0, 0.7926], ["O", "8j", 0.1124, 0.0848, 0.718], ["O", "8j", 0.1185, 0.1698, 0.2244], ["O", "8j", 0.1354, 0.2512, 0.7081], ["O", "8j", 0.1527, 0.3647, 0.3989], ["O", "8j", 0.1551, 0.3807, 0.9117], ["F", "4i", 0.1017, 0, 0.2121]], "relaxed_in": "r²SCAN", "starting_structure": "a measured one from the Crystallography Open Database"}, "ground_state": {"method": "r²SCAN", "program": "dft", "energy_above_hull_meV_per_atom": 0, "band_gap_eV": 5.98, "magnetic_order": "none"}, "notes_on_the_results": {"notes": ["With 2% less and more volume (steps of 0.02 in ln V), and the shape and atoms relaxed, the pressure changes by +1.76 and −1.56 GPa, which is a bulk modulus of 82.9 GPa. Each 1% of volume changes a by 0.51%, b by 0.21% and c by 0.23%, and the angles too.", "The r²SCAN gap changes by +100 meV when squeezed and by −99 meV when stretched, so dE/d ln V is −4.99 eV and dE/dP is 60.1 meV per GPa.", "The gap stays direct, so the least direct gap has nearly the same slope."]}, "run_times": {"this_property": ["r²SCAN relaxation in a fixed cell, 7 runs (39 atoms, 105 k-points): from 27 s (2 steps) to 72 s (5 steps) on 16 vCPUs (AMD EPYC), summing to 5.8 min.", "r²SCAN single point with band energies, 3 runs (39 atoms, 24 k-points, bands at 52 k-points): 18 to 21 s each on 16 vCPUs (AMD EPYC), summing to 58 s.", "Together these used 1.8 vCPU-hours."]}}